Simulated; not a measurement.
{"step": "Ir(hfac)(CO)2* + O* → Ir(CF3C(O)CC(CF3)O)(CO)2* + OH*", "abbreviations": {"hfac": "hexafluoroacetylacetonate, C5HO2F6"}, "face": "Ir(111)", "about": "Part of a network of reactions for the thermal atomic layer deposition of Ir on itself. The slab was cut from the crystal at rev-vdW-DF2's lattice (a = 3.859 Å), and is 11.1 Å thick, with its lowest 67% of atoms held. In rev-vdW-DF2's tests of this slab with Cl, CO and an adatom, a finer k-mesh than the energies' moved an energy of adsorption by up to 0.02 eV (1.0%), a wider cell (where the site was the same) by 0.05 eV (2.3%), and more held layers by 0.06 eV (2.9%), where the percentages are of those energies' mean size.", "method": "Plane-wave PAW DFT in our DFT code. rev-vdW-DF2 made the structures and vibrations, from starts that learned potentials proposed, and r²SCAN+rVV10, optB88-vdW and RPBE are single points on those structures. optB88-vdW is close kin to rev-vdW-DF2, so their agreement shows little, and RPBE has no dispersion, so it binds large fragments too weakly. A star marks what is adsorbed. Each fragment is alone in its cell on a clean face, where a film that grows is crowded and rough. Energies are electronic, with no zero-point energy unless they say so. The slab is Ir150, with its lowest 100 atoms held, in a cell of 1.61 nm² by 30 Å, with a dipole correction. Its k-mesh is 2×2 shifted for structures and 3×3 shifted for energies, which are extrapolated from a Gaussian smearing of 0.2 eV. Each energy had a search for lower electronic states. rev-vdW-DF2's also tested for a magnet, and the other methods have spin only where it found one. Wavenumbers are with the slab held still, so by the reduced mass the stretch of a bond to one of its atoms is too low, by up to about half where that atom is much the lighter. Reactants and products are each at their lowest found, and apart, from runs that aren't among those timed here. For a metal complex that any cycle doses, a whole silane, H2, O2, O3 and N2O, that is only among the forms in which it lands from the gas. Atoms count as bonded within 1.22 times the sum of their covalent radii plus 0.1 Å, and hollows of different stacking aren't told apart.", "search": "The learned potential PET-MAD began 18 scans and 40 guesses with the bonds half made, and refined the lowest, which it also tried at 24 other places. Another learned potential climbed from 32 copies of the lowest tops. DFT tried 4 of the lowest paths, and a lower one may exist. Moves between sites and conformers are taken to be faster than the step. One calculator jumped between all these structures, which is the likely cause of any warning on its trajectory's energy.", "known_errors": ["Against 15 barriers of small molecules on Ru, Rh, Ir and NiAl, derived from measurements (three are those of functionals that match molecular beams, one of them RPBE), the mean absolute error was 0.41 eV (46% of the mean size) in rev-vdW-DF2, 0.50 (55%) in r²SCAN+rVV10, 0.35 (39%) in optB88-vdW and 0.16 (18%) in RPBE. On average rev-vdW-DF2 put the 7 from the gas 0.56 eV (77%) too low, the 5 splittings on the surface 0.29 eV (31%) too low and the 3 recombinations 0.28 eV (22%) too high. In rev-vdW-DF2, 29 differences between them of over 0.2 eV (0.87 on average) were 58% off, and 86% had the right sign. So rev-vdW-DF2 missed our pass mark (0.2 eV and 25%, with differences under 50% off and 85% right in sign). RPBE met it. Trends between faces are barely tested. No measured case had a halogen, a precursor or a large ligand, or was on Mo or a silicide.", "In all 26 whole reactions that were checked against tabulated enthalpies (of metal halides, carbonyls and RuO₄), all four methods put the way from the gaseous precursor to the film too far uphill, by a mean 1.6 to 1.9 eV a molecule (47% to 57% of the mean size). Their spread doesn't show this error, and how it's shared among the steps is unknown.", "A random 162 steps were searched again on PET-MAD alone, about three times as hard and from another seed. In rev-vdW-DF2 its top was over 0.1 eV lower (about 14% of a typical barrier) in 24, and that much higher in 11. Only 10 of the lower ones were converged saddles that lead to the products, and those were at most 0.5 eV lower.", "As a test of the program alone, VASP made r²SCAN+rVV10 single points on the same structures for 1099 steps of smaller fragments without spin. Its barriers differed from our DFT code's by a mean 0.004 eV (0.6% of their mean size), and by at most 0.03."], "outcome": "The top is a saddle that was converged on DFT's forces, with a negative curvature along its mode. DFT relaxations from its two sides gave the structures before and after it. Those could stop at 0.05 eV/Å, so either may be a shelf and no true minimum.", "top_above_the_reactants_eV": {"rev-vdW-DF2": 1.55, "r²SCAN+rVV10": 1.66, "optB88-vdW": 1.59, "RPBE": 1.62, "range": "0.11 eV, 7% of their mean size (0.11 eV without RPBE)"}, "reaction_energy_eV": {"rev-vdW-DF2": 0.16, "r²SCAN+rVV10": 0.13, "optB88-vdW": 0.26, "RPBE": 0.05, "range": "0.21 eV, 140% of their mean size (0.13 eV without RPBE)", "signs": "agree"}, "rates": {"about": "By transition-state theory, at kT/h over the highest in free energy of the top and the two sides, with no tunnelling, diffusion or count of equivalent paths. Where two fragments meet, a constant is per site, and is to be multiplied by both coverages. The adsorbate's atoms vibrate harmonically on a rigid slab, with imaginary modes and those under 50 cm⁻¹ raised to that, which understates the entropy of what is loosely bound.", "°C": [200, 300, 400], "forward": {"rev-vdW-DF2_zero_point_change_to_the_top_eV": -0.17, "rev-vdW-DF2_prefactor_over_the_top_at_300_°C_per_s": "8.9e+12", "log10_rate_constant_per_s": {"rev-vdW-DF2": [-1.8, 0.8, 2.7], "r²SCAN+rVV10": [-3.0, -0.1, 1.9], "optB88-vdW": [-2.2, 0.5, 2.4], "RPBE": [-2.6, 0.2, 2.2], "range": [1.2, 0.9, 0.8], "range_without_RPBE": [1.2, 0.9, 0.8]}}, "backward": {"rev-vdW-DF2_zero_point_change_to_the_top_eV": -0.16, "rev-vdW-DF2_prefactor_over_the_top_at_300_°C_per_s": "4.8e+12", "log10_rate_constant_per_s": {"rev-vdW-DF2": [-0.5, 1.8, 3.5], "r²SCAN+rVV10": [-1.9, 0.6, 2.5], "optB88-vdW": [0.2, 2.4, 3.9], "RPBE": [-2.4, 0.2, 2.1], "range": [2.6, 2.2, 1.8], "range_without_RPBE": [2.1, 1.8, 1.4]}}}, "in_rev-vdW-DF2": {"apart": {"Ir(hfac)(CO)2*": "Ir to 3 Ir; C to 1 Ir (×4)", "O*": "O to 3 Ir", "Ir(CF3C(O)CC(CF3)O)(CO)2*": "Ir to 3 Ir; C to 1 Ir (×2); C to 2 Ir; O to 1 Ir", "OH*": "O to 2 Ir"}, "along_the_path": {"before": {"eV_against_the_top_on_the_structures_mesh": -1.55, "parting_C8–H9_Å": 1.09, "forming_H9–O20_Å": 2.6, "bonded": "Ir to 3 Ir; C to 1 Ir (×4); O to 3 Ir"}, "top": {"eV_against_the_top_on_the_structures_mesh": 0.0, "parting_C8–H9_Å": 1.52, "forming_H9–O20_Å": 1.17, "bonded": "Ir to 3 Ir; C to 1 Ir (×4); O to 2 Ir"}, "after": {"eV_against_the_top_on_the_structures_mesh": -0.51, "parting_C8–H9_Å": 3.11, "forming_H9–O20_Å": 0.98, "bonded": "Ir to 3 Ir; C to 1 Ir (×3); O to 1 Ir; C to 2 Ir; O to 2 Ir"}}, "at_the_top": {"bonds_to_the_slab_Å": {"Ir1–Ir(s)": [2.5, 2.73, 2.76], "C2–Ir(s)": [2.01], "C4–Ir(s)": [1.96], "C7–Ir(s)": [2.21], "C8–Ir(s)": [2.12], "O20–Ir(s)": [2.06, 2.11]}, "own_bonds_Å": {"Ir1–C2": 2.06, "C2–O3": 1.18, "Ir1–C4": 2.09, "C4–O5": 1.18, "Ir1–O6": 2.04, "O6–C7": 1.39, "C7–C8": 1.53, "C8–C10": 1.43, "Ir1–O11": 2.05, "C10–O11": 1.28, "C10–C12": 1.55, "C12–F13": 1.35, "C12–F14": 1.35, "C12–F15": 1.35, "C7–C16": 1.55, "C16–F17": 1.36, "C16–F18": 1.35, "C16–F19": 1.35, "H9–O20": 1.17}, "bader_charge_e": -1.24, "bader_charges_e": {"Ir1": 0.78, "C2": 0.82, "O3": -1.05, "C4": 0.83, "O5": -1.05, "O6": -0.94, "C7": 0.47, "C8": -0.25, "C10": 0.75, "O11": -1.02, "C12": 1.79, "F13": -0.64, "F14": -0.6, "F15": -0.63, "C16": 1.76, "F17": -0.61, "F18": -0.63, "F19": -0.64, "O20": -0.85}, "work_function_eV": {"clean": 5.75, "with_it": 6.19}, "d_band_centre_of_the_bonded_atoms_when_clean_eV": -2.13, "largest_move_of_a_slab_atom_Å": 0.27, "wavenumbers_cm-1": "1217i 38 50 58 61 66 70 73 78 91 110 122 150 164 183 198 207 217 236 247 264 283 296 318 373 397 412 418 430 459 472 480 488 492 503 507 522 542 576 580 619 663 702 731 768 866 932 982 1069 1092 1101 1109 1135 1159 1220 1247 1339 1363 1822 1843", "structure_Å": "Ir1 0.00 0.00 2.17; C2 -1.35 1.55 2.26; O3 -1.83 2.16 3.14; C4 1.61 1.34 2.22; O5 2.14 1.74 3.19; O6 1.20 -1.61 2.55; C7 0.80 -2.89 2.20; C8 -0.68 -3.23 2.10; H9 -1.03 -4.71 2.06; C10 -1.57 -2.39 2.82; O11 -1.42 -1.14 3.10; C12 -2.83 -2.94 3.53; F13 -3.19 -4.17 3.09; F14 -2.54 -3.04 4.84; F15 -3.89 -2.12 3.38; C16 1.53 -3.81 3.22; F17 1.03 -3.57 4.46; F18 2.85 -3.57 3.25; F19 1.35 -5.13 2.97; O20 -1.23 -5.79 1.66; Ir(s) 0.04 -0.97 -0.14; Ir(s) -1.36 1.40 0.25; Ir(s) 1.48 1.35 0.26; Ir(s) 1.42 -3.32 0.11; Ir(s) -1.31 -3.28 0.07; Ir(s) -2.64 -5.71 0.10; Ir(s) 0.05 -5.76 0.03"}}, "notes": ["Whatever has over nine atoms other than H is in a wider cell than the rest. Each energy is taken against its own cell's clean slab."], "run_times": ["a search for a fragment's poses with the learned potential PET-MAD (169 atoms): 2,943 s on 16 vCPUs (AMD EPYC).", "a search for a step's saddles with the learned potential PET-MAD (170 atoms): 1,748 s on 16 vCPUs (Intel Xeon).", "rev-vdW-DF2 search for a saddle and its ends in our DFT code, with the learned potential PET-MAD choosing the steps, 2 runs (170 atoms): 1,878 to 8,277 s each on 16 vCPUs (Intel Xeon).", "rev-vdW-DF2 relaxation of a slab in our DFT code (150 atoms): 177 s on 16 vCPUs (AMD EPYC).", "a run of our DFT code that needed more memory, 2 runs (150 to 170 atoms): 260 to 280 s each on 16 vCPUs (AMD EPYC).", "rev-vdW-DF2 single point on a slab in our DFT code, with a search for lower electronic states, 2 runs (150 to 170 atoms): 962 to 1,810 s each on 32 vCPUs (AMD EPYC, Intel Xeon).", "r²SCAN+rVV10 single point on a slab in our DFT code, with a search for lower electronic states, 2 runs (150 to 170 atoms): 475 to 689 s each on 16 vCPUs (AMD EPYC).", "optB88-vdW single point on a slab in our DFT code, with a search for lower electronic states, 2 runs (150 to 170 atoms): 189 to 584 s each on 16 vCPUs (AMD EPYC, Intel Xeon).", "RPBE single point on a slab in our DFT code, with a search for lower electronic states, 2 runs (150 to 170 atoms): 123 to 698 s each on 16 vCPUs (AMD EPYC, Intel Xeon).", "rev-vdW-DF2 single point on a slab in our DFT code, with a search for lower electronic states (150 atoms): 111 s on 16 vCPUs (AMD EPYC).", "searches for saddles and their ends with a learned potential, and not DFT (170 atoms): 34 s on one shared H100.", "rev-vdW-DF2 force constants of an adsorbate by finite differences in our DFT code, 4 runs (170 atoms): 1,718 to 4,273 s each on 16 vCPUs (AMD EPYC, Intel Xeon)."]}